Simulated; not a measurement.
{"formula": "TiPd3Cu", "space_group": "Cmcm", "property": "electric field gradients and quadrupole couplings", "method": {"name": "r²SCAN", "program": "our DFT code", "known_error": "In our tests on 74 crystals, 83 quadrupole couplings of various elements lay typically 10% from the measured ones, and within 25% four times in five, though small ones can be far off."}, "notes": ["The gradients are for atoms at rest. Vzz is the tensor's principal value of largest size. A coupling is the size of eQVzz/h, for the isotope's tabulated quadrupole moment Q (Stone, IAEA, INDC(NDS)-0833, 2021). A site's number counts its element's sites in the structure's order."], "caution": "Some of these results are doubtful; see the notes after them.", "values": {"sites": {"Ti": {"Vzz_1e21_V_per_m2": -1.3, "asymmetry": 0.34, "isotope": "49Ti", "quadrupole_coupling_size_MHz": 7.79, "highest_NQR_line_MHz": 1.65}, "Pd1": {"Vzz_1e21_V_per_m2": -5.07, "asymmetry": 0.07, "isotope": "105Pd", "quadrupole_coupling_size_MHz": 80.9, "highest_NQR_line_MHz": 24.2}, "Pd2": {"Vzz_1e21_V_per_m2": 4.7, "asymmetry": 0.02, "isotope": "105Pd", "quadrupole_coupling_size_MHz": 75.1, "highest_NQR_line_MHz": 22.5}, "Pd3": {"Vzz_1e21_V_per_m2": -8.19, "asymmetry": 0.31, "isotope": "105Pd", "quadrupole_coupling_size_MHz": 131, "highest_NQR_line_MHz": 38.5}, "Cu": {"Vzz_1e21_V_per_m2": -4.16, "asymmetry": 0.16, "Vzz_axis": "along b", "isotope": "63Cu", "quadrupole_coupling_size_MHz": 22.1, "highest_NQR_line_MHz": 11.1}}}, "structure": {"cell": {"a": 3.95, "b": 18.532, "c": 3.891}, "sites": [["Ti", "4c", 0, 0.1502, 0.25], ["Pd", "4c", 0, 0.5551, 0.25], ["Pd", "4c", 0, 0.7499, 0.25], ["Pd", "4c", 0, 0.9424, 0.25], ["Cu", "4c", 0, 0.3497, 0.25]], "relaxed_in": "r²SCAN", "starting_structure": "a calculated one from the Alexandria database"}, "ground_state": {"method": "r²SCAN", "program": "our DFT code", "energy_above_hull_meV_per_atom": 31, "magnetic_order": "none"}, "notes_on_the_results": {"notes": ["By Löwdin's projections, Cu's d orbitals hold 9.72 electrons, and dxy + dx²−y² − (dxz + dyz)/2 − dz² is −0.04, with z along the axis of Vzz. These counts move charge from anions to cations, so they compare only between sites with like neighbours, and to about 0.03 electron. A positive imbalance makes Vzz more positive, but uneven p orbitals, which aren't counted, often outweigh it.", "The gradient at Pd1, Pd2 and Pd3 is what is left of large parts that cancel. In our repeats of gradients over 0.3 × 10²¹ V/m² that passed our other checks, our DFT code's and VASP's sizes differed by over a quarter at 3 of 36 sites of Pd and 12 of 55 of Pt.", "At Ti, Pd1, Pd2 and Pd3, a coarser mesh of k-points may change the gradient by up to a quarter, or by 0.04 × 10²¹ V/m² where it is small."]}, "run_times": {"this_property": ["Our DFT code, r²SCAN single point with electric field gradients, 2 runs (10 atoms): 24 s (1,280 k-points) and 45 s (2,700 k-points) on 16 vCPUs.", "Our DFT code, r²SCAN single point (10 atoms, 640 k-points): 83 s on 4 vCPUs (Intel Xeon).", "Together these used 24 vCPU-minutes."]}}